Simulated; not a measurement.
{"formula": "BaHfGeO5", "space_group": "C2/c", "property": "phonon spectrum", "method": {"name": "harmonic phonons by finite displacements in r²SCAN", "program": "Our DFT code for the forces and phonopy 4.13 for the interpolation, with our own scripts for the force constants and sums", "known_error": "In our tests of r²SCAN, 11 of 136 crystals with a measured structure had an imaginary mode, and in 7 crystals whose lowest mode was at 20i to 73i cm⁻¹, VASP's lay within 9 cm⁻¹ of it."}, "notes": ["The LO–TO splitting is from Born charges and ε∞ found by perturbation theory in our DFT code with r²SCAN.", "The zone's boundary is listed only where a wave doubles the cell.", "A negative frequency is an imaginary one.", "Wavevectors q are in the reciprocal axes of the conventional cell. After ≡ comes the shortest equivalent one.", "The values leave out spin–orbit coupling.", "The remaining notes are on the crystal's structure and ground state.", "The gap in r²SCAN is typically 20 to 30% too narrow, by our tests."], "caution": "Some of these results are doubtful; see the notes after them.", "values": {"has_imaginary_modes": true, "most_imaginary_frequency_cm-1": -13, "most_imaginary_at": "q = (0, 1/3, 0)", "highest_frequency_cm-1": 859, "optical_frequencies_at_gamma_cm-1": [46, 47, 81, 104, 112, 124, 130, 130, 154, 162, 189, 196, 201, 201, 206, 226, 232, 238, 240, 254, 255, 295, 310, 325, 336, 352, 374, 379, 388, 401, 407, 411, 433, 446, 477, 542, 657, 674, 684, 685, 688, 702, 771, 800, 858], "frequencies_at_zone_boundary_cm-1": {"q = (1/2, 1/2, 1/2)": [22, 56, 82, 82, 87, 92, 105, 108, 120, 133, 154, 158, 161, 182, 188, 191, 208, 208, 218, 233, 240, 243, 279, 284, 296, 301, 315, 325, 355, 356, 388, 394, 397, 416, 425, 429, 468, 476, 652, 661, 667, 682, 695, 701, 760, 776, 819, 841], "q = (1, 0, 0) ≡ (0, 1, 0)": [23, 49, 57, 81, 84, 98, 104, 106, 118, 128, 138, 164, 168, 173, 189, 192, 210, 212, 212, 221, 237, 261, 276, 284, 290, 308, 319, 329, 359, 362, 376, 396, 397, 422, 435, 448, 463, 482, 539, 667, 681, 683, 696, 697, 777, 778, 806, 853], "q = (1/2, 1/2, 0)": [32, 50, 55, 73, 86, 96, 109, 111, 126, 133, 141, 145, 160, 165, 177, 194, 203, 211, 227, 241, 244, 253, 258, 283, 286, 309, 326, 329, 357, 359, 396, 396, 399, 407, 418, 465, 471, 476, 540, 661, 681, 688, 691, 696, 773, 780, 795, 859], "q = (0, 0, 1/2)": [42, 42, 65, 65, 91, 91, 99, 99, 128, 128, 154, 154, 182, 182, 192, 192, 214, 214, 229, 229, 241, 241, 256, 256, 301, 301, 347, 347, 355, 355, 381, 381, 411, 411, 426, 426, 464, 464, 657, 657, 675, 675, 696, 696, 776, 776, 834, 834], "q = (1, 0, 1/2) ≡ (0, 1, 1/2)": [54, 54, 79, 79, 85, 85, 112, 112, 135, 135, 142, 142, 170, 170, 188, 188, 210, 210, 222, 222, 260, 260, 275, 275, 298, 298, 327, 327, 353, 353, 378, 378, 418, 418, 428, 428, 467, 467, 654, 654, 680, 680, 690, 690, 778, 778, 826, 826]}, "dispersion_cm-1": {"(ζ, 0, 0)": {"ζ = 0": [0, 0, 0, 46, 50, 81, 104, 112, 124, 130, 138, 162, 164, 192, 201, 201, 206, 226, 232, 232, 240, 254, 255, 263, 310, 319, 325, 336, 369, 374, 379, 388, 401, 411, 433, 446, 449, 477, 542, 674, 680, 685, 688, 702, 771, 774, 800, 858], "ζ = 1/2*": [34, 47, 64, 66, 66, 105, 114, 118, 122, 129, 131, 164, 168, 173, 178, 196, 205, 213, 218, 231, 242, 254, 262, 282, 294, 304, 317, 336, 362, 373, 376, 386, 405, 406, 415, 452, 477, 482, 540, 663, 685, 688, 692, 692, 778, 780, 793, 857], "ζ = 1": [23, 49, 57, 81, 84, 98, 104, 106, 118, 128, 138, 164, 168, 173, 189, 192, 210, 212, 212, 221, 237, 261, 276, 284, 290, 308, 319, 329, 359, 362, 376, 396, 397, 422, 435, 448, 463, 482, 539, 667, 681, 683, 696, 697, 777, 778, 806, 853]}, "(0, ζ, 0)": {"ζ = 0": [0, 0, 0, 46, 47, 81, 106, 112, 124, 129, 130, 154, 163, 189, 196, 201, 201, 206, 226, 236, 238, 254, 255, 275, 295, 310, 325, 352, 369, 374, 388, 401, 407, 411, 427, 446, 466, 477, 542, 657, 684, 685, 688, 702, 771, 782, 800, 858], "ζ = 1/3": [-13, 30, 46, 63, 72, 80, 107, 110, 115, 124, 137, 152, 155, 182, 195, 198, 205, 208, 223, 236, 236, 264, 266, 272, 294, 308, 323, 351, 355, 371, 380, 404, 414, 416, 430, 444, 468, 474, 541, 659, 681, 687, 690, 700, 773, 780, 803, 857], "ζ = 1/2*": [-7, 38, 54, 67, 80, 102, 103, 108, 115, 120, 138, 141, 157, 178, 194, 199, 207, 207, 220, 234, 237, 264, 276, 278, 289, 308, 319, 341, 360, 368, 371, 398, 405, 423, 441, 442, 468, 476, 541, 661, 676, 689, 693, 697, 770, 782, 807, 856], "ζ = 1": [23, 49, 57, 81, 84, 98, 104, 106, 118, 128, 138, 164, 168, 173, 189, 192, 210, 212, 212, 221, 237, 261, 276, 284, 290, 308, 319, 329, 359, 362, 376, 396, 397, 422, 435, 448, 463, 482, 539, 667, 681, 683, 696, 697, 777, 778, 806, 853]}, "(0, 0, ζ)": {"ζ = 0": [0, 0, 0, 46, 52, 81, 104, 113, 124, 130, 130, 155, 162, 196, 201, 201, 206, 226, 231, 232, 238, 240, 254, 255, 299, 310, 325, 336, 374, 379, 388, 389, 401, 411, 415, 433, 446, 477, 627, 660, 674, 685, 688, 702, 771, 790, 800, 858], "ζ = 1/12*": [-3, 13, 22, 49, 52, 82, 104, 111, 124, 129, 133, 155, 162, 195, 201, 202, 206, 225, 231, 233, 238, 240, 254, 255, 299, 310, 325, 336, 374, 378, 386, 388, 403, 411, 415, 433, 447, 477, 629, 661, 673, 686, 688, 702, 772, 788, 803, 858], "ζ = 1/4*": [18, 38, 51, 62, 65, 85, 104, 105, 125, 130, 142, 158, 161, 191, 198, 202, 208, 220, 229, 233, 239, 240, 253, 256, 300, 306, 331, 340, 369, 374, 376, 386, 409, 411, 418, 433, 451, 474, 639, 664, 668, 685, 690, 700, 773, 782, 813, 852], "ζ = 1/2": [42, 42, 65, 65, 91, 91, 99, 99, 128, 128, 154, 154, 182, 182, 192, 192, 214, 214, 229, 229, 241, 241, 256, 256, 301, 301, 347, 347, 355, 355, 381, 381, 411, 411, 426, 426, 464, 464, 657, 657, 675, 675, 696, 696, 776, 776, 834, 834]}}, "density_of_states": {"bin_width_cm-1": 50, "percent_of_modes": [3, 9, 11, 10, 11, 8, 6, 9, 7, 5, 0, 1, 1, 10, 0, 4, 3, 1], "percent_imaginary": 0.1}, "mean_frequency_cm-1": null, "zero_point_energy_meV_per_atom": null, "vibrational_entropy_J_per_K_mol_atoms": null, "isochoric_heat_capacity_J_per_K_mol_atoms": null}, "structure": {"cell": {"a": 7.142, "b": 9.547, "c": 7.619, "beta": 113.71}, "sites": [["Ba", "4e", 0, 0.3315, 0.25], ["Hf", "4a", 0, 0, 0], ["Ge", "4e", 0, 0.6875, 0.25], ["O", "4e", 0, 0.0649, 0.25], ["O", "8f", 0.0906, 0.206, 0.6108], ["O", "8f", 0.192, 0.425, 0.9054]], "relaxed_in": "r²SCAN", "starting_structure": "a calculated one from the Alexandria database"}, "ground_state": {"method": "r²SCAN", "program": "our DFT code", "energy_above_hull_meV_per_atom": 9, "magnetic_order": "none"}, "notes_on_the_results": {"notes": ["The force constants are from frozen waves at 6 distinct wavevectors, on a superlattice that is at least 11 Å across. One more wave was calculated, where the interpolation was imaginary.", "There are imaginary modes at 1 of the 7 wavevectors that were calculated. The lowest calculated mode is 13i cm⁻¹ at q = (0, 1/3, 0). It has 38% of its kinetic energy on Ba, 31% on Hf, 18% on O and 14% on Ge, and moves the atoms mostly along c. So the crystal would probably distort at 0 K, unless zero-point motion prevents it. Heat can make such a structure stable, which harmonic phonons can't show.", "The optical frequencies at Γ are without the shift of the longitudinal modes, which takes none above the highest.", "The sums over the modes don't count as values, since they need every mode to be real. With every imaginary mode taken as a real one of the same size, the sums over the zone give a mean frequency of 341 cm⁻¹, a zero-point energy of 63.5 meV per atom, and at 298 K an entropy of 22.5 and a heat capacity of 19.4 J/(K·mol of atoms). The lowest gap in the spectrum runs from 482 to 539 cm⁻¹.", "The dispersion's lines are in the reciprocal axes of the conventional cell, and run from Γ up to the wave that doubles the primitive cell. A point with * is interpolated, which is least sure for the lowest branches, and can make a real mode imaginary. At ζ = 0 the longitudinal modes have their shift for that direction. A mode with * that lies below the lowest calculated one may be the interpolation's own error. Here the interpolation may well make the lowest modes too soft."]}, "run_times": {"this_property": ["Our DFT code, r²SCAN single point, 32 runs (16 atoms): from 19 s to 37 s (both of those: 4×4×4 k-mesh) on 4 vCPUs (AMD EPYC), summing to 14 min.", "Our DFT code, r²SCAN single point, 106 runs: from 13 s (32 atoms, 32 k-points) to 63 s (96 atoms, 12 k-points) on 16 vCPUs (AMD EPYC), summing to 40 min.", "Our DFT code, r²SCAN DFPT permittivity and Born charges with their ground state (16 atoms, 45 k-points, further k-points of its own for the field's response): 16 s on 16 vCPUs (AMD EPYC).", "phonopy, phonon spectrum and thermal properties from given force constants (16 atoms): 6 s on 4 vCPUs (AMD EPYC).", "phonopy, phonon density of states from given force constants (16 atoms): 3 s on 4 vCPUs (AMD EPYC).", "phonopy, phonon dispersion from given force constants (16 atoms): 2 s on 4 vCPUs (AMD EPYC).", "Together these used 12 vCPU-hours."]}}